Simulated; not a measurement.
{"formula": "PtGeS", "space_group": "Pca2_1", "property": "large polarons", "method": {"name": "r²SCAN, by Fröhlich's model and Feynman's solution of it, from the band masses, the Born charges and the vibrations at Γ", "program": "dft", "known_error": "In our tests on six simple semiconductors and halides, the electrons' coupling lay within 20% of the value that follows from measurements in five (listed by Devreese, arXiv:cond-mat/0004497) and was half of it in CuCl (whose measured phonon we took from memory), and holes, edges of d or f bands and compounds of Pb, Bi or Po weren't tested."}, "notes": ["Spin–orbit coupling is left out. Where the edge is made of the p, d or f levels of Pt, it can change a mass severalfold, and the other values change with the mass.", "Masses are in electron masses, at the polar phonons' energy from each band edge, and α is the Fröhlich coupling. The model leaves out short-range forces, which can trap a carrier whatever its α.", "Here k is in the reciprocal vectors of the cell that is given."], "caution": "Some of these results are doubtful; see the notes after them.", "values": {"electron_frohlich_coupling": 0.159, "electron_polaron_binding_meV": 4.8, "electron_polaron_mass_m_e": 0.25, "hole_frohlich_coupling": 0.219, "hole_polaron_binding_meV": 6.6, "hole_polaron_mass_m_e": 0.43, "mean_longitudinal_polar_phonon_meV": 30}, "structure": {"cell": {"a": 5.896, "b": 5.936, "c": 5.868}, "sites": [["Pt", "4a", 0.003, 0.2498, 0], ["Ge", "4a", 0.1132, 0.1317, 0.3864], ["S", "4a", 0.1136, 0.637, 0.1109]], "relaxed_in": "r²SCAN", "starting_structure": "a calculated one from the Materials Project"}, "ground_state": {"method": "r²SCAN", "program": "dft", "energy_above_hull_meV_per_atom": 0, "magnetic_order": "none"}, "notes_on_the_results": {"notes": ["ε∞ is 15.80 and ε₀ is 20.7, and 1/ε∞ − 1/ε₀, as a mean over directions, is 0.0150. The longitudinal polar modes that screen most lie between 24 and 40 meV.", "Electrons, at a point near k = (0.39, 0.5, 0.38): the conductivity mass is 0.24, and α uses ⟨√m⟩² = 0.25. Summed over the polar modes, α is 0.16, and with a mean phonon of 30 meV the length √(ħ/2mω) is 22.7 Å. The polaron is bound by 4.8 meV, and its mass is 0.25.", "Holes, at a point near k = (0.4, 0.4, 0): the conductivity mass is 0.41, and α uses ⟨√m⟩² = 0.45. Summed over the polar modes, α is 0.22, and with a mean phonon of 30 meV the length √(ħ/2mω) is 16.8 Å. The polaron is bound by 6.6 meV, and its mass is 0.43. By direction and band, the masses run from about 0.23 to 0.71 or more, so one mass stands for them only roughly. Another valley at a point near k = (0, 0.39, 0.35), 0.08 eV further from the gap, is left out.", "With so narrow a calculated gap, ε∞ and a light band's mass can be far off, and the polarons' values with them.", "The remaining notes are on the crystal's structure and ground state.", "At its size, the gap in r²SCAN is typically 20 to 40% too narrow, by our tests, and can be under half the real one."]}, "run_times": {"this_property": ["r²SCAN DFPT Γ-point phonons, permittivity and Born charges with their ground state (12 atoms, 96 k-points, further k-points of its own for the field's response): 83 s on 16 vCPUs (AMD EPYC).", "r²SCAN single point with band energies, 2 runs (12 atoms, 54 k-points, bands at 196 k-points): 14 to 17 s each on 16 vCPUs (AMD EPYC).", "r²SCAN single point with band energies, 3 runs (12 atoms, 54 k-points): from 10 s (bands at 5 k-points) to 15 s (bands at 20 k-points) on 4 vCPUs (AMD EPYC), summing to 39 s.", "Together these used 33 vCPU-minutes."]}}